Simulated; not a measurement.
{"formula": "Mg2TeSe", "space_group": "Cm", "property": "Raman spectrum", "method": {"name": "harmonic modes at Γ, from force constants by displacements in r²SCAN+rVV10, and Born charges and Raman tensors by perturbation theory in r²SCAN, with Placzek's formula for a powder's areas at 532 nm and 300 K, off resonance", "program": "The DFT code, with our own scripts for the modes, their symmetries and their areas", "known_error": "In our tests on 40 insulators, half of 110 measured Raman lines were met within 1.4%, and nine in ten within 7%; the line of largest area was the one that is measured strongest in 8 of 10 crystals (whose spectra we took from memory), and no efficiency was set against a measured one."}, "notes": ["Strongest means of largest area. Widths aren't calculated, and a narrow line may stand taller.", "Only a few kinds of bond are examined in naming a mode's motion, so it may also stretch others.", "Stability away from Γ wasn't calculated.", "The values leave out spin–orbit coupling.", "The remaining notes are on the crystal's structure and ground state.", "The gap in r²SCAN+rVV10 is typically 20 to 30% too narrow, by our tests.", "With spin–orbit coupling a gap in r²SCAN+rVV10 is usually too narrow, so it needn't be nearer the real one than the gap without."], "caution": "Some of these results are doubtful; see the notes after them.", "structure": {"cell": {"a": 14.476, "b": 4.377, "c": 7.567, "beta": 100.3}, "sites": [["Mg", "2a", 0, 0, 0], ["Mg", "2a", 0.2345, 0, 0.7426], ["Mg", "2a", 0.4795, 0, 0.4596], ["Mg", "2a", 0.7451, 0, 0.2121], ["Te", "2a", 0.4294, 0, 0.7971], ["Te", "2a", 0.6741, 0, 0.5307], ["Se", "2a", 0.1814, 0, 0.0488], ["Se", "2a", 0.9257, 0, 0.2862]], "relaxed_in": "r²SCAN+rVV10", "starting_structure": "a calculated one from the Alexandria database"}, "values": {"lines_allowed_by_symmetry": 21, "strongest_line_cm-1": 289, "strongest_line_percent_of_area": 27, "strongest_line_efficiency_1e-9_per_cm_per_sr": 42, "total_efficiency_1e-9_per_cm_per_sr": 160, "lines": [{"frequency_cm-1": 44, "symmetry": "A″", "area_percent_of_strongest": null, "kinetic_energy_and_motion": "Te 75%, Mg 16%"}, {"frequency_cm-1": 46, "symmetry": "A′", "area_percent_of_strongest": null, "kinetic_energy_and_motion": "Te 55%, Se 26%, Mg 18%"}, {"frequency_cm-1": 63, "symmetry": "A″", "area_percent_of_strongest": 2, "kinetic_energy_and_motion": "Se 44%, Te 35%, Mg 21%"}, {"frequency_cm-1": 68, "symmetry": "A″", "area_percent_of_strongest": 3, "kinetic_energy_and_motion": "Se 67%, Mg 23%"}, {"frequency_cm-1": 81, "symmetry": "A′", "area_percent_of_strongest": 12, "kinetic_energy_and_motion": "Te 64%, Se 20%, Mg 17%"}, {"frequency_cm-1": 86, "symmetry": "A′", "area_percent_of_strongest": 11, "kinetic_energy_and_motion": "Se 47%, Te 34%, Mg 19%"}, {"frequency_cm-1": 131, "symmetry": "A′", "area_percent_of_strongest": 11, "kinetic_energy_and_motion": "Te 50%, Se 45%"}, {"frequency_cm-1": 136, "symmetry": "A′", "area_percent_of_strongest": 43, "kinetic_energy_and_motion": "Se 58%, Te 37%"}, {"frequency_cm-1": 151, "symmetry": "A′", "area_percent_of_strongest": 4, "kinetic_energy_and_motion": "Se 76%, Te 20%"}, {"frequency_cm-1": 241, "symmetry": "A′", "area_percent_of_strongest": 37, "kinetic_energy_and_motion": "Mg 84%"}, {"frequency_cm-1": 245, "symmetry": "A′", "area_percent_of_strongest": 17, "kinetic_energy_and_motion": "Mg 84%"}, {"frequency_cm-1": 246, "symmetry": "A″", "area_percent_of_strongest": 5, "kinetic_energy_and_motion": "Mg 84%"}, {"frequency_cm-1": 247, "symmetry": "A″", "area_percent_of_strongest": 7, "kinetic_energy_and_motion": "Mg 85%"}, {"frequency_cm-1": 253, "symmetry": "A′", "area_percent_of_strongest": 14, "kinetic_energy_and_motion": "Mg 81%"}, {"frequency_cm-1": 257, "symmetry": "A″", "area_percent_of_strongest": 1, "kinetic_energy_and_motion": "Mg 76%, Se 24%; stretches Mg–Se"}, {"frequency_cm-1": 260, "symmetry": "A″", "area_percent_of_strongest": 14, "kinetic_energy_and_motion": "Mg 76%, Se 23%; stretches Mg–Se"}, {"frequency_cm-1": 262, "symmetry": "A′", "area_percent_of_strongest": 22, "kinetic_energy_and_motion": "Mg 81%, Se 16%; stretches Mg–Se"}, {"frequency_cm-1": 270, "symmetry": "A′", "area_percent_of_strongest": 15, "kinetic_energy_and_motion": "Mg 77%, Se 22%; stretches Mg–Se"}, {"frequency_cm-1": 283, "symmetry": "A′", "area_percent_of_strongest": 40, "kinetic_energy_and_motion": "Mg 94%"}, {"frequency_cm-1": 289, "symmetry": "A′", "area_percent_of_strongest": 100, "kinetic_energy_and_motion": "Mg 94%; stretches Mg–Se"}, {"frequency_cm-1": 302, "symmetry": "A′", "area_percent_of_strongest": 14, "kinetic_energy_and_motion": "Mg 96%; stretches Mg–Se"}], "optical_modes_by_where_symmetry_allows_them": {"Raman and infrared": "14A′ + 7A″"}, "mean_electronic_permittivity": 4.67}, "ground_state": {"method": "r²SCAN+rVV10", "program": "dft", "energy_above_hull_meV_per_atom": 26, "magnetic_order": "none"}, "notes_on_the_results": {"notes": ["Its lines under 50 cm⁻¹ aren't counted among the strongest, in the shares or in the efficiencies. They lie close to the laser's own line, and their areas go nearly as the inverse square of an unsure frequency. As calculated, and in percent of the strongest line above 50 cm⁻¹, those areas are 3 at 44 and 7 at 46 cm⁻¹.", "In the vibration at 289 cm⁻¹, with the largest move of an atom taken as 0.1 Å, the first-order changes of length include −0.02 to +0.11 Å for Mg–Se (2.57 to 2.60 Å long, and changing most at 2.57) and −0.06 to +0.02 Å for Mg–Te (2.76 to 2.78 Å long, and changing most at 2.76).", "For the three strongest lines above 50 cm⁻¹, the sites with at least 15% of the kinetic energy are: Mg2 (47%) and Mg3 (22%) in the A′ line at 289 cm⁻¹; Se1 (38%), Te2 (25%) and Se2 (20%) in the A′ line at 136 cm⁻¹; Mg1 (51%), Mg3 (23%) and Mg2 (18%) in the A′ line at 283 cm⁻¹. An element's sites are numbered in the structure's order.", "With a least direct gap of only 2.78 eV in r²SCAN+rVV10, the Raman strengths are rough, and in our test a gap of 1.2 eV gave ZnO the wrong strongest line. They grow fast as a gap narrows, so any error in the gap shows in them, and a laser of 2.33 eV that is near the real gap, or above it, gives other strengths, by resonance.", "Polar modes are given at their transverse frequencies, with only the Raman area that is scattered within about 15 cm⁻¹ of those. Their longitudinal and oblique waves scatter at other frequencies, up to 322 cm⁻¹, and are left out of the lines, the total and the shares."]}, "run_times": {"this_property": ["r²SCAN+rVV10 finite-difference Γ-point phonons with their ground state (8 atoms, 72 k-points): 94 s on 16 vCPUs (AMD EPYC).", "r²SCAN DFPT permittivity and Born charges with their ground state (8 atoms, 72 k-points, further k-points of its own for the field's response): 25 s on 16 vCPUs (AMD EPYC).", "r²SCAN DFPT Raman tensors and χ⁽²⁾ with their ground state (8 atoms, 108 k-points, 320-point k-mesh for the density and further k-points of its own for the field's response): 2.9 min on 16 vCPUs (AMD EPYC).", "Together these used 78 vCPU-minutes."]}}